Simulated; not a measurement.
{"formula": "Sc3Zn2Al3", "space_group": "Cmcm", "property": "plasma frequency and Fermi velocity", "method": {"name": "r²SCAN", "program": "The DFT code and BoltzTraP2 26.3.1", "known_error": "In our tests on 28 metals, its plasma frequencies missed the measured ones by 13% in the median and were mostly too high, most of all in the magnets Fe and FeSn, at 1.7 and 2.6 times the measured."}, "notes": ["BoltzTraP2 interpolated the bands from 949 irreducible k-points. The sums over the Fermi surface are at 300 K, without spin–orbit coupling. The plasma frequency is Drude's, unscreened. All electrons are taken to have one mean free path λ, which isn't calculated. Correlations that make electrons heavier are left out.", "These are the figures of the magnetic order that is given, and can change much with that order."], "caution": "The crystal's structure or ground state is in some doubt; see the notes after the results.", "values": {"plasma_frequency_eV": 2.72, "rms_fermi_velocity_1e5_m_per_s": 3.24, "resistivity_times_mean_free_path_1e-16_ohm_m2": 23.1, "lowest_plasma_frequency_eV": 2.59, "highest_plasma_frequency_eV": 2.8, "resistivity_times_mean_free_path_along_best_axis_1e-16_ohm_m2": 22.1, "resistivity_times_mean_free_path_along_worst_axis_1e-16_ohm_m2": 25.3, "spin_polarisation_of_current_percent": 14}, "structure": {"cell": {"a": 4.227, "b": 10.1, "c": 13.974}, "sites": [["Sc", "4c", 0, 0.1527, 0.25], ["Sc", "8f", 0, 0.418, 0.1113], ["Zn", "8f", 0, 0.2889, 0.6053], ["Al", "4c", 0, 0.8638, 0.25], ["Al", "8f", 0, 0.1163, 0.0412]], "relaxed_in": "r²SCAN", "starting_structure": "a calculated one from the Alexandria database"}, "ground_state": {"method": "r²SCAN", "program": "dft", "energy_above_hull_meV_per_atom": 47, "magnetic_order": "ferromagnetic", "kind_of_order_is_decided_in_this_method": false}, "notes_on_the_results": {"notes": ["The plasma frequency is 2.80 eV along a, 2.78 along b and 2.59 along c, with a root mean square of 2.72.", "The resistivity times λ is 22.1 × 10⁻¹⁶ Ω m² along a, 22.2 along b and 25.3 along c, with a harmonic mean of 23.1.", "The mean plasma frequency is 2.05 eV for the majority spin and 1.79 eV for the minority spin, which add in squares. In these sums the two spins have 0.32 and 0.18 states per eV and atom, with root-mean-square velocities of 3.05 and 3.56 × 10⁵ m/s. With one relaxation time, the current's spin polarisation is 14%, in favour of the majority spin.", "The remaining notes are on the crystal's structure and ground state.", "The magnetic order is undecided, since a rougher run with opposed spins, which are slight within the atomic spheres, ended near or below parallel spins and wasn't followed up. DFT often gives a metal weak moments that the real one lacks, so this one's may not be real."]}, "run_times": {"this_property": ["r²SCAN single point with band energies, 8 runs (16 atoms, 324 k-points, spin-polarised): from 32 s (bands at 60 k-points) to 85 s (bands at 320 k-points) on 16 vCPUs (AMD EPYC), summing to 8.0 min.", "BoltzTraP2, band interpolation and Boltzmann transport, 4 runs (16 atoms): from 4 s (22 bands, 60 irreducible k-points) to 9 s (24 bands, 949 irreducible k-points) on 4 vCPUs (AMD EPYC), summing to 25 s.", "Together these used 2.2 vCPU-hours."]}}